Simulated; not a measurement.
{"formula": "C18H42N4O4", "space_group": "P-1", "property": "effective masses", "method": {"name": "r²SCAN+rVV10 without spin–orbit coupling or phonons, as the bare bands' conductivity masses, averaged over each edge's carriers at 300 K", "program": "The DFT code and BoltzTraP2 26.3.1"}, "notes": ["A carrier's mass is the harmonic mean over directions.", "The distance to the next band is the least at one k-point, among the states within 0.1 eV of the edge.", "A density-of-states mass gives the effective density of states at 300 K, and can lie under the conductivity mass where a band isn't parabolic.", "Values are capped at 50 mₑ. A heavier mass is only rough, and the interpolation's noise can make it far too light.", "Coordinates of k are in the reciprocal axes of the conventional cell.", "The remaining notes are on the crystal's structure and ground state.", "In a crystal of molecules, the gap in r²SCAN+rVV10 was typically 35 to 45% narrower than by G₀W₀ in our tests."], "caution": "Some of these results are doubtful; see the notes after them.", "structure": {"cell": {"a": 5.106, "b": 7.295, "c": 14.645, "alpha": 105, "beta": 93.25, "gamma": 104.41}, "sites": [["C", "2i", -0.0034, 0.1119, 0.2813], ["C", "2i", 0.0687, 0.2502, 0.2189], ["C", "2i", 0.1656, 0.669, 0.8036], ["C", "2i", 0.1525, 0.8822, 0.3623], ["C", "2i", 0.2266, 0.024, 0.3018], ["C", "2i", 0.3084, 0.6563, 0.4462], ["C", "2i", 0.3829, 0.7963, 0.3848], ["C", "2i", 0.4627, 0.4305, 0.5309], ["C", "2i", 0.4738, 0.7709, 0.065], ["H", "2i", 0.0278, 0.2378, 0.6747], ["H", "2i", 0.058, 0.8088, 0.6512], ["H", "2i", 0.0913, 0.9583, 0.4292], ["H", "2i", 0.1256, 0.1712, 0.152], ["H", "2i", 0.1264, 0.5365, 0.4106], ["H", "2i", 0.1367, 0.6425, 0.9322], ["H", "2i", 0.1862, 1.0077, 0.7535], ["H", "2i", 0.112, 0.1825, 0.943], ["H", "2i", 0.2112, 0.5748, 0.7387], ["H", "2i", 0.2472, 0.3734, 0.2541], ["H", "2i", 0.2496, 0.7349, 0.5131], ["H", "2i", 0.2816, 0.9464, 0.2341], ["H", "2i", 0.2782, 0.0416, 0.9937], ["H", "2i", 0.2806, 0.3107, 0.4955], ["H", "2i", 0.2735, 0.5734, 0.1286], ["H", "2i", 0.3504, 0.7901, 0.8343], ["H", "2i", 0.4092, 0.143, 0.3377], ["H", "2i", 0.3785, 0.4147, 0.8745], ["H", "2i", 0.4043, 0.51, 0.5977], ["H", "2i", 0.4432, 0.7195, 0.3179], ["H", "2i", 0.4365, 0.0833, 0.5789], ["O", "2i", 0.1036, 0.55, 0.8679], ["O", "2i", 0.262, 0.8181, 0.0415], ["N", "2i", 0.2866, 0.151, 0.9617], ["N", "2i", 0.462, 0.6422, 0.1165]], "relaxed_in": "r²SCAN+rVV10", "starting_structure": "a measured one from the Crystallography Open Database"}, "values": {"electron_mass_mₑ": 2.9, "electron_masses_by_direction_mₑ": {"at 2° from a": 1.2, "at 12° from the normal to the ac plane": 11, "at 5° from the normal to the ab plane": 13}, "electron_density_of_states_mass_mₑ": 4.2, "effective_density_of_conduction_states_at_300_K_per_cm3": 2.2e+20, "conduction_bottom_at": "near k = (−0.02, 0.18, 0.27)", "distance_to_the_next_conduction_band_eV": 0.16, "hole_mass_mₑ": 44, "hole_masses_by_direction_mₑ": {"at 4° from b": 19, "at 13° from [10−1]": "over 50", "at 28° from the normal to the bc plane": "over 50"}, "hole_density_of_states_mass_mₑ": 18, "effective_density_of_valence_states_at_300_K_per_cm3": 1.9e+21, "valence_top_at": "near k = (0.35, 0.36, −0.4)", "distance_to_the_next_valence_band_eV": 0.05}, "ground_state": {"method": "r²SCAN+rVV10", "program": "dft", "energy_above_hull_meV_per_atom": 53, "magnetic_order": "none"}, "notes_on_the_results": {"notes": ["Holes, whose edge lies at a point near k = (0.35, 0.36, −0.4): 18.8 mₑ at 4° from b, 96 at 13° from [10−1] and 220 at 28° from the normal to the bc plane, with a harmonic mean of 44.2. Their density-of-states mass, with all bands and valleys, is 17.6 mₑ. At the edge's own wavevector, the next band lies 0.15 eV lower. Among the states within 0.1 eV of the edge, that vertical distance falls to about 0.05 eV.", "HSE06 puts the conduction bottom at zone-boundary point k = (0, 0, 0.5), so the electrons' masses may differ from these.", "The remaining notes are on the crystal's structure and ground state.", "Its volume ends 8% smaller than in the measured structure from which it began. The calculation leaves out thermal and zero-point expansion."], "on_the_method": {"known_error": "We have no test on crystals of molecules or on bands as narrow as its holes', whose masses depend strongly on the functional, and whose real carriers often hop as small polarons."}}, "run_times": {"this_property": ["r²SCAN+rVV10 single point with band energies, 6 runs (68 atoms, 24 k-points): from 5 s (bands at 2 k-points) to 45 s (bands at 283 k-points) on 16 vCPUs, summing to 2.2 min.", "BoltzTraP2, band interpolation and Boltzmann transport (68 atoms, 8 bands, 408 irreducible k-points): 6 s on 4 vCPUs (AMD EPYC).", "Together these used 36 vCPU-minutes."]}}